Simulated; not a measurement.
{"formula": "Au2Sb3", "space_group": "R-3m", "property": "optical response and colour of a metal", "method": {"name": "r²SCAN+rVV10", "program": "dft", "known_error": "In our tests on 21 metals, its reflectance near 633 nm missed the measured one by 4 percentage points in the median, but by 19 to 28 in copper, TiN and AuAl₂, and in an earlier test by 38 in VN."}, "notes": ["The spectrum is that of independent particles, without local fields or spin–orbit coupling. The free electrons' damping isn't calculated, but taken as 0.1 eV. The transitions between bands are smeared by 0.1 eV, and their lifetimes, which would smooth peaks and dips, are left out.", "A reflectance is a flat surface's at normal incidence, and the colour is that of its mirror reflection in daylight. They and ε are means over polarisations. The film is free-standing and has that mean ε, and the sunlight is AM1.5G. The sphere is far smaller than the wavelength, and a value for a range is a mean over photon energy.", "r²SCAN+rVV10 puts the filled d bands of Au too high, so any transitions from them begin too low, in a true metal by some tenths of an eV.", "The lowest plasmon is taken as the first energy at which ε₁ rises through zero with an ε₂ under 2, or under 5 if that zero is sharp. The strongest peak of energy loss can lie far higher. Over 8 eV ε₁ often grazes zero, so the plasmon can be many eV wide, and another zero could have counted. Its energy hasn't been tested against measurement."], "values": {"unscreened_plasma_energy_of_free_electrons_eV": 7.23, "least_unscreened_plasma_energy_over_polarisations_eV": 6.49, "polarisation_of_plasmon_and_onset": "across c", "lowest_plasmon_eV": 15.25, "interband_onset_eV": null, "reflectance_percent": {"450 nm": 84, "550 nm": 85, "633 nm": 85, "650 nm": 85}, "permittivity_at_633_nm": {"ε1": -37, "ε2": 23}, "interband_ε2": {"0.5 eV": 144, "0.75 eV": 80, "1 eV": 58, "1.25 eV": 47, "1.5 eV": 43, "2 eV": 21, "3 eV": 6.1, "5 eV": 2.8}, "plasmonic_quality_−ε1/ε2_at_633_nm": 1.6, "colour_CIELAB": {"L*": 94, "a*": 0, "b*": 1, "C*": 1}, "sunlight_absorbed_by_an_opaque_piece_percent": 15, "daylight_through_a_10_nm_film_percent": 14, "width_of_hyperbolic_range_eV": 0.0, "absorption_of_a_small_sphere_in_water_um2_per_um3": {"400 to 700 nm": 6.1, "700 to 1350 nm": 1.7}, "mean_interband_ε2_from_800_to_2500_nm": 67}, "structure": {"cell": {"a": 4.105, "c": 49.197}, "sites": [["Au", "6c", 0, 0, 0.0512], ["Au", "6c", 0, 0, 0.1519], ["Sb", "6c", 0, 0, 0.2524], ["Sb", "6c", 0, 0, 0.3546], ["Sb", "6c", 0, 0, 0.4572]], "relaxed_in": "r²SCAN+rVV10", "starting_structure": "a calculated one, made by putting other elements into a structure from the Materials Project or the Crystallography Open Database and relaxing it with the learned potential PET-OMat"}, "ground_state": {"method": "r²SCAN+rVV10", "program": "dft", "energy_above_hull_meV_per_atom": 35, "magnetic_order": "none"}, "notes_on_the_results": {"notes": ["The free electrons' plasma energy is 7.23 eV (7.6 across c and 6.5 along c). The plasmon is given for light polarised across c, where the crystal conducts best. With the transitions between bands, the lowest plasmon lies at 15.25 eV, where that polarisation's ε₁ rises through zero and ε₂, with the free electrons' part, is 0.87.", "Up to 8 eV, the mean ε₂ of the transitions between bands has a local peak of 4.0 at 7.0 eV. For light polarised across c, the ε₂ of the transitions between bands is already over 1 at 0.3 eV, the lowest energy that is looked at, so no onset is given. A clear window, in which it stays under 1 just above the plasmon, is looked for only where the plasmon lies under 5 eV.", "Between 0.5 and 5 eV, a small sphere of it in water absorbs with its most prominent peak at 4.88 eV, where its cross-section for each volume is 187 μm² per μm³ and ε is −3.3 + 2.6i. The sphere's plasmon needs ε₁ near −3.5 and a small ε₂."]}, "run_times": {"this_property": ["r²SCAN+rVV10 single point with independent-particle optics (10 atoms, 289 k-points, 152 bands, k·p interpolation between the k-points): 2.1 min on 4 vCPUs (AMD EPYC)."]}}